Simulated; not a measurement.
{"material": "amorphous SiO₂/largely crystalline HfO₂ with an oxide layer of 50% Dy and 50% Ti", "family": "dipole layers between amorphous silica and largely crystalline hafnia", "design": {"dopant": "Dy", "codopant": "Ti", "share": 50}, "added_cations_1e14_per_cm2": {"Dy": 3.63, "Ti": 3.63}, "method": "Learned potentials made this structure. NEP89 quenched the two films, and PET-MAD relaxed them, and then, with every mass set to 25 u, melted the middle of the stack at 5000 K, held it at 3200 K for 4.5 ps, cooled it to 1400 K in 9 ps and then to 100 K, and relaxed it. r²SCAN in our DFT code at 500 eV (PAW, Γ point, dipole correction) then relaxed it for up to 12 steps, towards 0.12 eV/Å. Atoms tagged 0 stayed where the potentials put them, and those tagged 2 moved as one body. The undoped stacks' and crystalline oxides' values were calculated beforehand in our DFT code, with the same PAW files. A threshold shift is the vacuum step of a blank, which is the same stack with a layer of HfO₂, less this stack's. The learned potential is poor for open 4f shells, so it melted Y in place of Dy, and only the DFT relaxation tells the two apart. There Dy is trivalent, with its 4f electrons held in the core, so their levels are left out of the gap.", "check_against_measurements": "This method missed its check: for six elements, differences between mean shifts were 0.32 V off, where 0.25 was allowed and predicting no change gives 0.44. That supports a large change's direction, and not its size. The other quantities are unchecked. Measured with Dy alone, in other stacks: about −0.25 V from a 1 nm cap, of which an unknown share reached the interface (Van Elshocht et al., Journal of Vacuum Science and Technology B 27, 209, 2009). Measured with Ti alone, in other stacks: about +0.25 V for 1 nm of its oxide (Maeng et al., Applied Physics Letters 96, 082905, 2010).", "limits": "There is no silicon channel, gate metal or fixed charge, and the layer was put at the interface by hand. The potentials have no explicit long-range electrostatics. PET-MAD's energies favour large dipoles more than r²SCAN's do, so it probably exaggerates differences between layers. The slab's free faces can set its gap. The melt's height is fixed by an assumed volume for each oxide, which the added thickness mostly repeats.", "note": "This is one small glass. Its step scatters from glass to glass by 0.6 to 1.2 V, depending on the layer, so only the mean of many is a prediction. A state's shares are as our DFT code divides it among the atoms, and another division would give other shares.", "caution": "Some of these results are doubtful; see the notes after them.", "zero_of_the_shifts": "The blank only adds HfO₂ to HfO₂, which should shift nothing, yet its vacuum step lies 0.26 ± 0.05 V from that of the stack with no layer, for an unknown cause. So the zero of these shifts is unsure by about that much, and those from the blank were mostly more negative than the measured ones. This layer's mean shift is negative from the blank and positive from the stack with no layer, so the calculation doesn't show which way it moves a threshold.", "threshold_shift_of_all_cells_V": {"mean": -0.219, "standard_error": 0.068, "cells": 127, "mean_from_the_stack_with_no_layer": 0.053}, "r2SCAN": {"vacuum_step_hafnia_less_silica_eV": -0.361, "slab_gap_eV": 2.419, "highest_filled_state_shares": {"O": 0.94, "Si": 0.0, "Hf": 0.06, "Ti": 0.0, "Dy": 0.0}, "lowest_empty_state_shares": {"O": 0.21, "Si": 0.0, "Hf": 0.02, "Ti": 0.76, "Dy": 0.01}, "threshold_shift_V": -0.978, "largest_force_left_eV_per_angstrom": 0.065, "dopants": {"Dy": {"effective_coordination_number": 5.2, "oxygen_bond_angstrom": 2.265, "share_of_its_oxygens_on_Si": 0.5, "share_of_its_oxygens_on_Hf": 0.65}, "Ti": {"effective_coordination_number": 4.16, "oxygen_bond_angstrom": 1.872, "share_of_its_oxygens_on_Si": 0.29, "share_of_its_oxygens_on_Hf": 0.64}}, "Si_O_Si_bridges": 41, "oxygens_on_one_Si": 14, "O_O_bonds": 0}, "structure_from_the_learned_potentials": {"cell_angstrom": [10.5, 10.5, 29.0], "elements": "O Si O O O O Si O O O Si O O O Si O O Si O Si O Si O O O Si O Si Si O Si Si O O O O Si O O O O O Si O O O O O Si Si Si Si O O O O O O O O Si O O Si Si Si O O Si O Si O Hf O O O Hf Hf Hf O O O Hf Hf O O O Hf Hf O O Hf O O O O Hf O O Hf Hf Hf O O O O O O Hf O Hf O O O O O Hf O Hf Hf O Hf O Hf O O O O O O Hf O Hf O O O O O Hf Hf O O O O Ti Ti O O O O Dy O Ti Dy O O Ti O O Dy O O O O Dy O", "tags": "1010111101100101101110101000101111011100001000010010101001000001011011002222222111221221121211111221122211222111212121212121212122112212121112111111111111111111111111", "positions_angstrom": [[5.38, 0.815, 12.942], [9.276, 6.598, 8.735], [1.43, 10.292, 10.423], [2.996, 5.014, 5.018], [7.346, 1.246, 11.25], [6.403, 7.767, 11.729], [7.131, 3.699, 14.647], [9.032, 7.726, 12.199], [1.563, 6.036, 6.749], [8.455, 6.608, 10.19], [0.26, 0.76, 11.028], [9.256, 2.443, 7.303], [2.486, 1.594, 8.743], [7.76, 9.397, 10.233], [8.118, 1.306, 7.192], [9.532, 0.711, 9.987], [2.523, 6.837, 12.2], [5.619, 5.34, 8.289], [3.736, 0.799, 10.997], [2.82, 0.362, 9.755], [4.415, 5.292, 12.128], [3.418, 9.474, 7.272], [2.638, 10.091, 15.716], [8.483, 7.932, 8.217], [2.85, 1.143, 13.48], [4.455, 5.193, 5.721], [5.246, 6.572, 5.359], [1.819, 4.564, 6.086], [3.882, 0.322, 12.54], [4.248, 5.209, 7.379], [2.273, 1.014, 14.976], [0.756, 3.72, 10.257], [8.459, 4.634, 14.39], [9.971, 4.514, 10.86], [0.328, 7.123, 8.682], [7.052, 5.06, 12.056], [7.83, 7.994, 11.064], [2.106, 4.507, 10.791], [0.644, 3.569, 8.59], [4.739, 2.2, 7.435], [10.146, 8.079, 6.308], [4.772, 8.794, 6.696], [10.152, 0.215, 14.187], [6.522, 4.073, 7.77], [7.016, 1.912, 6.158], [3.622, 9.763, 8.875], [6.17, 6.789, 7.817], [3.628, 9.277, 12.784], [5.922, 2.996, 6.679], [5.887, 7.631, 6.444], [7.926, 0.502, 9.964], [8.675, 8.676, 6.791], [10.407, 0.171, 12.528], [8.685, 10.321, 6.84], [0.803, 2.276, 11.02], [0.257, 4.085, 5.983], [2.465, 3.141, 6.607], [7.064, 2.698, 13.393], [2.119, 8.528, 7.125], [7.323, 1.287, 8.606], [10.026, 3.853, 7.436], [3.101, 0.407, 6.539], [5.366, 3.873, 5.419], [5.694, 4.641, 11.335], [0.922, 7.451, 7.188], [6.293, 1.941, 12.223], [5.466, 3.04, 11.361], [9.201, 5.213, 7.836], [2.741, 5.235, 12.1], [5.479, 5.256, 9.862], [3.167, 1.871, 7.287], [7.318, 8.254, 5.954], [9.735, 2.459, 22.452], [8.38, 9.462, 23.913], [3.129, 5.958, 23.923], [8.379, 5.958, 23.914], [9.747, 5.957, 22.445], [7.078, 4.206, 23.552], [9.747, 9.46, 22.444], [9.732, 5.981, 20.346], [5.506, 0.799, 16.601], [8.575, 0.914, 17.878], [1.833, 7.708, 23.552], [7.084, 7.709, 23.544], [3.078, 3.402, 18.081], [8.321, 0.722, 21.962], [5.93, 2.46, 23.98], [2.598, 4.064, 19.951], [0.014, 7.844, 19.596], [3.071, 4.201, 21.971], [8.946, 4.45, 17.689], [1.825, 0.71, 23.56], [5.031, 7.618, 15.202], [4.648, 8.934, 20.282], [0.114, 8.566, 17.625], [0.701, 4.001, 18.913], [7.548, 0.744, 16.278], [0.677, 2.459, 23.982], [5.6, 4.206, 22.168], [9.268, 4.158, 19.626], [5.906, 4.276, 19.815], [4.495, 5.959, 22.45], [0.351, 4.206, 22.169], [5.939, 5.964, 23.972], [1.012, 1.115, 18.114], [2.78, 2.252, 15.861], [3.084, 7.711, 21.968], [5.599, 0.713, 22.168], [4.483, 2.46, 22.459], [1.897, 2.34, 20.492], [1.076, 0.637, 20.03], [5.402, 7.525, 18.103], [5.94, 9.457, 23.974], [4.146, 5.819, 20.242], [5.61, 7.71, 22.156], [2.864, 8.265, 17.524], [7.078, 0.711, 23.551], [7.038, 9.81, 19.835], [4.494, 9.46, 22.452], [1.33, 2.889, 17.349], [3.121, 2.462, 23.94], [5.504, 6.085, 16.488], [8.322, 4.2, 21.964], [6.485, 7.905, 19.897], [0.688, 5.962, 23.976], [1.751, 9.165, 19.919], [3.129, 9.462, 23.924], [4.456, 2.972, 20.308], [0.351, 0.713, 22.169], [3.07, 0.722, 21.973], [3.212, 7.704, 19.581], [6.892, 5.936, 20.189], [1.826, 4.206, 23.559], [8.372, 2.46, 23.931], [1.869, 7.255, 15.072], [0.362, 7.709, 22.159], [7.519, 6.36, 16.451], [8.335, 7.711, 21.958], [8.155, 0.892, 19.809], [9.027, 5.552, 12.259], [9.814, 9.809, 20.288], [0.687, 9.456, 23.975], [3.487, 5.24, 16.046], [1.584, 6.549, 19.535], [1.992, 5.363, 15.093], [1.479, 8.594, 16.35], [8.66, 0.528, 14.609], [0.661, 1.295, 14.889], [8.428, 7.748, 18.776], [5.57, 4.547, 17.86], [0.762, 7.88, 13.072], [0.214, 9.279, 14.724], [9.272, 5.193, 16.092], [4.758, 2.956, 16.586], [9.779, 2.199, 20.326], [9.891, 6.83, 16.09], [8.531, 7.886, 16.998], [5.789, 4.551, 15.009], [0.085, 5.92, 13.379], [4.774, 9.227, 16.669], [7.222, 2.753, 15.957], [7.346, 9.179, 16.461], [0.63, 4.371, 15.968], [2.419, 4.523, 13.52], [4.705, 7.482, 12.99], [7.402, 2.911, 19.662]]}, "structure_after_r2SCAN": {"cell_angstrom": [10.5, 10.5, 29.0], "elements": "O Si O O O O Si O O O Si O O O Si O O Si O Si O Si O O O Si O Si Si O Si Si O O O O Si O O O O O Si O O O O O Si Si Si Si O O O O O O O O Si O O Si Si Si O O Si O Si O Hf O O O Hf Hf Hf O O O Hf Hf O O O Hf Hf O O Hf O O O O Hf O O Hf Hf Hf O O O O O O Hf O Hf O O O O O Hf O Hf Hf O Hf O Hf O O O O O O Hf O Hf O O O O O Hf Hf O O O O Ti Ti O O O O Dy O Ti Dy O O Ti O O Dy O O O O Dy O", "tags": "1010111101100101101110101000101111011100001000010010101001000001011011002222222111221221121211111221122211222111212121212121212122112212121112111111111111111111111111", "positions_angstrom": [[5.335, 0.905, 12.93], [9.276, 6.598, 8.735], [1.426, 10.351, 10.396], [2.996, 5.014, 5.018], [7.315, 1.278, 11.249], [6.389, 7.882, 11.614], [7.126, 3.973, 14.462], [9.033, 7.862, 12.157], [1.563, 6.036, 6.749], [8.48, 6.659, 10.187], [0.285, 0.888, 10.954], [9.256, 2.443, 7.303], [2.486, 1.594, 8.743], [7.873, 9.472, 10.18], [8.118, 1.306, 7.192], [9.541, 0.899, 9.934], [2.527, 6.966, 12.014], [5.619, 5.34, 8.289], [3.793, 0.868, 10.915], [2.834, 0.376, 9.741], [4.432, 5.414, 12.083], [3.418, 9.474, 7.272], [2.582, 10.407, 15.522], [8.483, 7.932, 8.217], [2.782, 1.369, 13.29], [4.455, 5.193, 5.721], [5.246, 6.572, 5.359], [1.819, 4.564, 6.086], [3.831, 0.457, 12.479], [4.248, 5.209, 7.379], [2.197, 1.319, 14.792], [0.816, 3.811, 10.229], [8.497, 4.844, 14.178], [10.062, 4.629, 10.846], [0.328, 7.123, 8.682], [7.098, 5.142, 11.974], [7.848, 8.081, 11.024], [2.199, 4.61, 10.616], [0.644, 3.569, 8.59], [4.739, 2.2, 7.435], [10.146, 8.079, 6.308], [4.772, 8.794, 6.696], [10.092, 0.435, 14.045], [6.522, 4.073, 7.77], [7.016, 1.912, 6.158], [3.622, 9.763, 8.875], [6.17, 6.789, 7.817], [3.471, 9.423, 12.695], [5.922, 2.996, 6.679], [5.887, 7.631, 6.444], [7.953, 0.578, 9.97], [8.675, 8.676, 6.791], [10.378, 0.28, 12.409], [8.685, 10.321, 6.84], [0.886, 2.376, 10.999], [0.257, 4.085, 5.983], [2.465, 3.141, 6.607], [7.028, 2.827, 13.332], [2.119, 8.528, 7.125], [7.323, 1.287, 8.606], [10.026, 3.853, 7.436], [3.101, 0.407, 6.539], [5.366, 3.873, 5.419], [5.71, 4.724, 11.326], [0.922, 7.451, 7.188], [6.264, 2.018, 12.194], [5.452, 3.122, 11.327], [9.201, 5.213, 7.836], [2.763, 5.364, 11.949], [5.467, 5.304, 9.844], [3.167, 1.871, 7.287], [7.318, 8.254, 5.954], [9.726, 2.871, 22.141], [8.371, 9.874, 23.602], [3.121, 6.37, 23.612], [8.371, 6.37, 23.603], [9.739, 6.369, 22.135], [7.07, 4.618, 23.241], [9.739, 9.872, 22.133], [9.715, 6.391, 20.054], [5.446, 1.17, 16.355], [8.56, 1.254, 17.593], [1.824, 8.12, 23.242], [7.076, 8.121, 23.233], [3.044, 3.816, 17.806], [8.313, 1.134, 21.652], [5.921, 2.872, 23.67], [2.544, 4.492, 19.661], [0.011, 8.226, 19.346], [3.063, 4.613, 21.661], [8.875, 4.851, 17.452], [1.816, 1.122, 23.249], [5.022, 7.972, 14.973], [4.654, 9.326, 19.96], [0.106, 8.94, 17.395], [0.644, 4.41, 18.644], [7.474, 1.084, 16.045], [0.669, 2.871, 23.671], [5.592, 4.618, 21.857], [9.22, 4.559, 19.38], [5.878, 4.662, 19.525], [4.487, 6.371, 22.139], [0.343, 4.618, 21.858], [5.931, 6.376, 23.661], [1.002, 1.464, 17.84], [2.713, 2.584, 15.624], [3.075, 8.123, 21.657], [5.591, 1.125, 21.857], [4.475, 2.872, 22.148], [1.868, 2.76, 20.188], [1.078, 1.028, 19.759], [5.426, 7.874, 17.807], [5.932, 9.869, 23.663], [4.157, 6.226, 19.957], [5.602, 8.122, 21.845], [2.863, 8.586, 17.278], [7.07, 1.123, 23.24], [7.06, 10.173, 19.56], [4.486, 9.872, 22.141], [1.298, 3.256, 17.128], [3.112, 2.874, 23.63], [5.531, 6.444, 16.238], [8.314, 4.612, 21.653], [6.492, 8.277, 19.62], [0.68, 6.374, 23.666], [1.752, 9.55, 19.656], [3.12, 9.874, 23.613], [4.432, 3.372, 20.014], [0.343, 1.125, 21.858], [3.062, 1.134, 21.662], [3.196, 8.091, 19.328], [6.922, 6.297, 19.871], [1.818, 4.618, 23.248], [8.363, 2.872, 23.621], [1.89, 7.571, 14.815], [0.354, 8.121, 21.848], [7.539, 6.733, 16.106], [8.326, 8.123, 21.648], [8.131, 1.284, 19.518], [9.087, 5.695, 12.23], [9.814, 10.211, 19.99], [0.679, 9.868, 23.664], [3.482, 5.576, 15.695], [1.581, 6.915, 19.268], [1.933, 5.656, 14.816], [1.456, 8.882, 16.129], [8.593, 0.777, 14.389], [0.584, 1.564, 14.679], [8.418, 8.121, 18.482], [5.531, 4.914, 17.574], [0.822, 8.164, 12.904], [0.151, 9.511, 14.591], [9.268, 5.55, 15.873], [4.699, 3.323, 16.32], [9.76, 2.587, 20.023], [9.941, 7.169, 15.909], [8.538, 8.264, 16.723], [5.811, 4.882, 14.745], [0.156, 6.173, 13.297], [4.748, 9.579, 16.434], [7.22, 3.118, 15.824], [7.286, 9.522, 16.222], [0.594, 4.698, 15.748], [2.335, 4.643, 13.322], [4.653, 7.652, 12.851], [7.366, 3.286, 19.386]]}, "notes_on_the_results": {"known_limit": "Where our DFT code holds a lanthanide's 4f shell in the core, it uses pslibrary's PAW files with an added f projector. That projector was set by agreement with VASP, so a repeat in VASP isn't wholly independent. "}, "run_times": ["melt and quench of 2 cells with the learned potential PET-MAD, 64 runs (166 atoms): 2,446 to 5,198 s each on 4 vCPUs (AMD EPYC, Intel Xeon).", "r²SCAN relaxation in our DFT code, 127 runs (166 atoms): 114 to 1,018 s each on 16 vCPUs (AMD EPYC, Intel Xeon).", "HSE06 single point in our DFT code, 4 runs (166 atoms): 541 to 1,932 s each on 16 vCPUs (AMD EPYC, Intel Xeon)."]}